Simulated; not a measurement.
{"formula": "MgIrF6", "space_group": "R-3", "property": "orbital make-up of the electronic states", "method": {"name": "r²SCAN, with Löwdin's projections of the states", "program": "our DFT code", "known_error": "In our tests on 61 crystals, our DFT code and VASP agreed within 0.05 eV on a centre and 1 point on a share nine times in ten, but another choice of orbitals often changes a share by 10 to 60% of itself, and typically moves a centre by 0.1 eV, or by 0.3 for an early metal's d and 0.7 for a metal's p."}, "notes": ["Our DFT code projects the states on free atoms' orbitals, made orthogonal by Löwdin's method, and our own script averages over energy, so counts and shares are approximate.", "A shell's centre is the mean energy of the middle 80% of its filled states, over all its element's atoms, and its marks are the means around their 10% and 90% points. Its count includes its share of the bonds, so a formally empty shell has one too.", "What a shell has below the lowest energy that is counted, as in the 2s bands of N, O and F, is left out, so its count can be short.", "Energies are from the valence-band top, and states are counted down to −12 eV. A shell may have gaps between its marks, so its centre is a mean and needn't be a level. Weight in a distant band can pull a mark far out, and the centre too.", "The shares of the highest filled and the lowest empty state are means over any states that are degenerate with them. Those within 0.3 eV can differ, since a flatter band nearby can outweigh that state.", "The rest of the states lies in shells that aren't named, such as most elements' outer s, or in no orbital, as between the atoms. Most metals' empty p shells aren't projected on, so their neighbours' counts and shares take in part of that weight.", "These states are calculated without spin–orbit coupling, which would split Ir 5d.", "The remaining notes are on the crystal's structure and ground state.", "With spin–orbit coupling a gap in r²SCAN is usually too narrow, so it needn't be nearer the real one than the gap without.", "The magnetic orders were compared without spin–orbit coupling, which is strong on Ir, and can change which is lowest.", "r²SCAN can choose the wrong magnetic order, or give one to a crystal that really has none."], "caution": "The crystal's structure or ground state is in some doubt; see the notes after the results.", "structure": {"cell": {"a": 5.025, "c": 13.673}, "sites": [["Mg", "3a", 0, 0, 0], ["Ir", "3b", 0, 0, 0.5], ["F", "18f", 0.0059, 0.3696, 0.2498]], "relaxed_in": "r²SCAN", "starting_structure": "a calculated one, made by putting other elements into a structure from the Materials Project or the Crystallography Open Database and relaxing it with the learned potential PET-OMat"}, "values": {"filled_shells": {"Ir 5d": {"electrons_per_atom": 6.4, "centre_eV": -3.24, "lower_mark_eV": -7.4, "upper_mark_eV": -0.1}, "F 2p": {"electrons_per_atom": 5.6, "centre_eV": -4.67, "lower_mark_eV": -7.0, "upper_mark_eV": -3.0}}, "shares_within_0.3_eV_of_the_valence_band_top_percent": {"Ir 5d": 68, "F 2p": 31, "the rest": 1}, "shares_within_0.3_eV_of_the_conduction_band_bottom_percent": {"Ir 5d": 72, "F 2p": 27, "the rest": 1}, "shares_of_the_highest_filled_state_percent": {"Ir 5d": 66, "F 2p": 33, "the rest": 1}, "shares_of_the_lowest_empty_state_percent": {"Ir 5d": 75, "F 2p": 24, "the rest": 2}, "other_spins_edge_below_the_valence_band_top_eV": 0.29, "other_spins_edge_above_the_conduction_band_bottom_eV": 2.61, "top_and_bottom_have_opposite_spins": false}, "ground_state": {"method": "r²SCAN", "program": "our DFT code", "energy_above_hull_meV_per_atom": 0, "magnetic_order": "ferromagnetic", "kind_of_order_is_decided_in_this_method": false}, "notes_on_the_results": {"notes": ["The remaining notes are on the crystal's structure and ground state.", "The magnetic order is undecided, since the lowest states are too close to rank with confidence.", "The gap depends on the order: in r²SCAN and on the same k-points, another state, with opposed spins and no net moment, has a gap that is 0.06 eV wider.", "Without a U, the gap in r²SCAN of a compound with moments on an open d shell can be several times too narrow.", "Spin–orbit coupling takes the ground state's largest spin moment from 0.52 to 0.31 μB."]}, "run_times": {"this_property": ["Our DFT code, r²SCAN single point with density of states (8 atoms, 7×7×7 k-mesh, 14×14×14 k-mesh for the density of states, spin-polarised): 27 s on 16 vCPUs (AMD EPYC)."]}}